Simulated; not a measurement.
{"formula": "MgO", "space_group": "R-3m", "property": "band gap under pressure", "method": {"name": "r²SCAN, from cells of slightly less and more volume with the shape and atoms relaxed, at 0 K", "program": "dft", "known_error": "In our tests of r²SCAN on nine mostly stiff crystals without moments, the gap's dE/d ln V was on average 1.0 eV from the measured one and its dE/dP 7 meV per GPa, though a soft crystal's error per GPa can be many times that."}, "notes": ["The remaining notes are on the crystal's structure and ground state.", "The gap in r²SCAN is typically 20 to 30% too narrow, by our tests."], "structure": {"cell": {"a": 2.961, "c": 59.244}, "sites": [["Mg", "3a", 0, 0, 0], ["Mg", "3b", 0, 0, 0.5], ["Mg", "6c", 0, 0, 0.0846], ["Mg", "6c", 0, 0, 0.2077], ["Mg", "6c", 0, 0, 0.3756], ["O", "6c", 0, 0, 0.1461], ["O", "6c", 0, 0, 0.2692], ["O", "6c", 0, 0, 0.3129], ["O", "6c", 0, 0, 0.4385]], "relaxed_in": "r²SCAN", "starting_structure": "a calculated one from the Alexandria database"}, "values": {"gap_slope_with_pressure_meV_per_GPa": 54.4, "gap_slope_with_log_volume_eV": -8.94, "least_direct_gap_slope_with_log_volume_eV": -8.95, "hydrostatic_bulk_modulus_GPa": 164}, "measured": ["Measured on MgO (Fm-3m): bulk modulus 167 GPa (room temperature or extrapolated to static limit).", "Measured on MgO (Fm-3m): bulk modulus 163 GPa (300 K, adiabatic).", "Measured on MgO (phase not stated): bulk modulus 156 GPa (isothermal, Murnaghan fit to 94.1 GPa, diamond anvil compression)."], "ground_state": {"method": "r²SCAN", "program": "dft", "energy_above_hull_meV_per_atom": 66, "band_gap_eV": 4.99, "magnetic_order": "none"}, "notes_on_the_results": {"notes": ["With 2% less and more volume (steps of 0.02 in ln V), and the shape and atoms relaxed, the pressure changes by +3.42 and −3.15 GPa, which is a bulk modulus of 164 GPa. Each 1% of volume changes a by 0.34% and c by 0.31%.", "The r²SCAN gap changes by +181 meV when squeezed and by −177 meV when stretched, so dE/d ln V is −8.94 eV and dE/dP is 54.4 meV per GPa.", "The least direct gap changes by +181 meV when squeezed and by −177 meV when stretched, so its dE/d ln V is −8.95 eV and its dE/dP is 54.5 meV per GPa.", "The remaining notes are on the crystal's structure and ground state.", "The crystal lies 66 meV per atom above another structure of this formula, a measured one (COD 9006768) in space group Fm-3m."]}, "run_times": {"this_property": ["r²SCAN relaxation in a fixed cell, 5 runs (16 atoms, 361 k-points): from 6 s (1 step) to 8 s (3 steps) on 16 vCPUs (AMD EPYC), summing to 35 s.", "r²SCAN single point with band energies, 3 runs (16 atoms, 64 k-points, bands at 31 k-points): 11 s each on 4 vCPUs (Intel Xeon), summing to 33 s.", "Together these used 12 vCPU-minutes."]}}